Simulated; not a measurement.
{"step": "CH3C(O)CHC(CH2)O* + O* → CH2C(O)CHC(CH2)O* + OH*", "face": "Pt(111)", "about": "Part of a network of reactions for the thermal atomic layer deposition of Pt on itself. The slab was cut from the crystal at rev-vdW-DF2's lattice (a = 3.954 Å), and is 6.8 Å thick, with its lowest 50% of atoms held. In rev-vdW-DF2's tests of this slab with Cl, CO and an adatom, a finer k-mesh than the energies' moved an energy of adsorption by up to 0.02 eV (1.5%), a wider cell (where the site was the same) by 0.03 eV (1.7%), and more held layers by 0.04 eV (2.7%), where the percentages are of those energies' mean size.", "method": "Plane-wave PAW DFT in our DFT code. rev-vdW-DF2 made the structures and vibrations, from starts that learned potentials proposed, and r²SCAN+rVV10, optB88-vdW and RPBE are single points on those structures. optB88-vdW is close kin to rev-vdW-DF2, so their agreement shows little, and RPBE has no dispersion, so it binds large fragments too weakly. A star marks what is adsorbed. Each fragment is alone in its cell on a clean face, where a film that grows is crowded and rough. Energies are electronic, with no zero-point energy unless they say so. The slab is Pt76, with its lowest 38 atoms held, in a cell of 1.29 nm² by 25 Å, with a dipole correction. Its k-mesh is 2×2 shifted for structures and 3×3 shifted for energies, which are extrapolated from a Gaussian smearing of 0.2 eV. Each energy had a search for lower electronic states. rev-vdW-DF2's also tested for a magnet, and the other methods have spin only where it found one. Wavenumbers are with the slab held still, so by the reduced mass the stretch of a bond to one of its atoms is too low, by up to about half where that atom is much the lighter. Reactants and products are each at their lowest found, and apart, from runs that aren't among those timed here. Atoms count as bonded within 1.22 times the sum of their covalent radii plus 0.1 Å, and hollows of different stacking aren't told apart.", "search": "The learned potential PET-MAD began 18 scans and 40 guesses with the bonds half made, and refined the lowest, which it also tried at 24 other places. Another learned potential climbed from 32 copies of the lowest tops. DFT tried 2 of the lowest paths, and a lower one may exist. Moves between sites and conformers are taken to be faster than the step. One calculator jumped between all these structures, which is the likely cause of any warning on its trajectory's energy.", "known_errors": ["Against 15 barriers of small molecules on Ru, Rh, Ir and NiAl, derived from measurements (three are those of functionals that match molecular beams, one of them RPBE), the mean absolute error was 0.41 eV (46% of the mean size) in rev-vdW-DF2, 0.50 (55%) in r²SCAN+rVV10, 0.35 (39%) in optB88-vdW and 0.16 (18%) in RPBE. On average rev-vdW-DF2 put the 7 from the gas 0.56 eV (77%) too low, the 5 splittings on the surface 0.29 eV (31%) too low and the 3 recombinations 0.28 eV (22%) too high. In rev-vdW-DF2, 29 differences between them of over 0.2 eV (0.87 on average) were 58% off, and 86% had the right sign. So rev-vdW-DF2 missed our pass mark (0.2 eV and 25%, with differences under 50% off and 85% right in sign). RPBE met it. Trends between faces are barely tested. No measured case had a halogen, a precursor or a large ligand, or was on Mo or a silicide.", "A random 162 steps were searched again on PET-MAD alone, about three times as hard and from another seed. In rev-vdW-DF2 its top was over 0.1 eV lower (about 14% of a typical barrier) in 24, and that much higher in 11. Only 10 of the lower ones were converged saddles that lead to the products, and those were at most 0.5 eV lower.", "As a test of the program alone, VASP made r²SCAN+rVV10 single points on the same structures for 1099 steps of smaller fragments without spin. Its barriers differed from our DFT code's by a mean 0.004 eV (0.6% of their mean size), and by at most 0.03."], "outcome": "The top is a saddle that was converged on DFT's forces, with a negative curvature along its mode. DFT relaxations from its two sides gave the structures before and after it. Those could stop at 0.05 eV/Å, so either may be a shelf and no true minimum.", "top_above_the_reactants_eV": {"rev-vdW-DF2": 0.96, "r²SCAN+rVV10": 1.0, "optB88-vdW": 1.0, "RPBE": 1.2, "range": "0.24 eV, 23% of their mean size (0.04 eV without RPBE)"}, "reaction_energy_eV": {"rev-vdW-DF2": -0.05, "r²SCAN+rVV10": -0.12, "optB88-vdW": 0.0, "RPBE": 0.23, "range": "0.35 eV, of values near zero (0.12 eV without RPBE)", "signs": "differ, but only by RPBE's"}, "rates": {"about": "By transition-state theory, at kT/h over the highest in free energy of the top and the two sides, with no tunnelling, diffusion or count of equivalent paths. Where two fragments meet, a constant is per site, and is to be multiplied by both coverages. The adsorbate's atoms vibrate harmonically on a rigid slab, with imaginary modes and those under 50 cm⁻¹ raised to that, which understates the entropy of what is loosely bound.", "°C": [200, 300, 400], "forward": {"rev-vdW-DF2_zero_point_change_to_the_top_eV": -0.12, "rev-vdW-DF2_prefactor_over_the_top_at_300_°C_per_s": "5.9e+11", "log10_rate_constant_per_s": {"rev-vdW-DF2": [2.8, 4.4, 5.5], "r²SCAN+rVV10": [2.4, 4.0, 5.2], "optB88-vdW": [2.4, 4.0, 5.2], "RPBE": [0.2, 2.3, 3.7], "range": [2.6, 2.1, 1.8], "range_without_RPBE": [0.4, 0.4, 0.3]}}, "backward": {"rev-vdW-DF2_zero_point_change_to_the_top_eV": -0.12, "rev-vdW-DF2_prefactor_over_the_top_at_300_°C_per_s": "3.6e+12", "log10_rate_constant_per_s": {"rev-vdW-DF2": [3.1, 4.7, 5.9], "r²SCAN+rVV10": [1.8, 3.7, 5.1], "optB88-vdW": [3.2, 4.8, 6.0], "RPBE": [3.4, 5.0, 6.2], "range": [1.6, 1.3, 1.1], "range_without_RPBE": [1.4, 1.1, 0.9]}}}, "in_rev-vdW-DF2": {"apart": {"CH3C(O)CHC(CH2)O*": "C to 1 Pt (×2); O to 1 Pt (×2)", "O*": "O to 3 Pt", "CH2C(O)CHC(CH2)O*": "C to 1 Pt (×3); O to 1 Pt (×2)", "OH*": "O to 2 Pt"}, "along_the_path": {"before": {"eV_against_the_top_on_the_structures_mesh": -0.87, "parting_C9–H10_Å": 1.11, "forming_H10–O14_Å": 2.33, "bonded": "C to 1 Pt (×2); O to 1 Pt (×2); O to 3 Pt"}, "top": {"eV_against_the_top_on_the_structures_mesh": 0.0, "parting_C9–H10_Å": 1.59, "forming_H10–O14_Å": 1.1, "bonded": "C to 1 Pt (×2); O to 1 Pt (×2); O to 3 Pt"}, "after": {"eV_against_the_top_on_the_structures_mesh": -0.01, "parting_C9–H10_Å": 1.8, "forming_H10–O14_Å": 1.03, "bonded": "C to 1 Pt (×2); O to 1 Pt (×2); O to 3 Pt"}}, "at_the_top": {"bonds_to_the_slab_Å": {"C1–Pt(s)": [2.13], "O5–Pt(s)": [2.12], "C6–Pt(s)": [2.12], "O13–Pt(s)": [2.12], "O14–Pt(s)": [2.14, 2.15, 2.25]}, "own_bonds_Å": {"C1–C4": 1.45, "C4–O5": 1.3, "C4–C6": 1.48, "C6–C8": 1.49, "C8–C9": 1.4, "C8–O13": 1.31}, "bader_charge_e": -1.02, "bader_charges_e": {"C1": -0.07, "C4": 0.72, "O5": -1.02, "C6": -0.07, "C8": 0.7, "C9": -0.15, "O13": -1.02, "O14": -0.9}, "work_function_eV": {"clean": 5.95, "with_it": 5.34}, "d_band_centre_of_the_bonded_atoms_when_clean_eV": -2.18, "largest_move_of_a_slab_atom_Å": 0.14, "wavenumbers_cm-1": "297i 80 122 137 223 245 268 269 289 324 380 389 416 464 505 593 621 631 666 685 802 823 918 943 951 988 990 1007 1071 1188 1239 1289 1299 1351 1412 1416 1575 3012 3014 3033 3103 3130", "structure_Å": "C1 0.00 0.00 2.22; H2 0.62 -0.81 2.61; H3 0.27 1.00 2.57; C4 -1.43 -0.22 2.15; O5 -2.24 0.80 2.12; C6 -2.05 -1.57 2.11; H7 -3.07 -1.52 2.50; C8 -1.33 -2.79 2.56; C9 -2.02 -3.70 3.37; H10 -2.94 -4.29 2.23; H11 -1.48 -4.58 3.73; H12 -2.85 -3.33 3.98; O13 -0.11 -3.05 2.17; O14 -3.44 -4.64 1.31; Pt(s) 0.10 -0.05 0.10; Pt(s) -2.60 1.10 0.05; Pt(s) -2.25 -1.74 0.00; Pt(s) 0.39 -2.86 0.12; Pt(s) -1.83 -4.55 -0.11; Pt(s) -4.20 -6.31 0.00; Pt(s) -4.55 -3.31 0.03"}}, "run_times": ["a search for a fragment's poses with the learned potential PET-MAD (89 atoms): 851 s on 16 vCPUs (AMD EPYC).", "a search for a step's saddles with the learned potential PET-MAD (90 atoms): 2,342 s on 16 vCPUs (Intel Xeon).", "rev-vdW-DF2 search for a saddle and its ends in our DFT code, with the learned potential PET-MAD choosing the steps (90 atoms): 618 s on 16 vCPUs (AMD EPYC).", "rev-vdW-DF2 relaxation of a slab in our DFT code (76 atoms): 85 s on 16 vCPUs (Intel Xeon).", "rev-vdW-DF2 single point on a slab in our DFT code, with a search for lower electronic states, 3 runs (76 to 90 atoms): 26 to 1,013 s each on 16 vCPUs (AMD EPYC, Intel Xeon).", "r²SCAN+rVV10 single point on a slab in our DFT code, with a search for lower electronic states, 2 runs (76 to 90 atoms): 201 to 528 s each on 16 vCPUs (AMD EPYC, Intel Xeon).", "optB88-vdW single point on a slab in our DFT code, with a search for lower electronic states, 2 runs (76 to 90 atoms): 106 to 264 s each on 16 vCPUs (AMD EPYC, Intel Xeon).", "RPBE single point on a slab in our DFT code, with a search for lower electronic states, 2 runs (76 to 90 atoms): 71 to 88 s each on 16 vCPUs (AMD EPYC, Intel Xeon).", "searches for saddles and their ends with a learned potential, and not DFT (90 atoms): 15 s on one shared H100.", "rev-vdW-DF2 force constants of an adsorbate by finite differences in our DFT code, 3 runs (90 atoms): 750 to 1,475 s each on 16 vCPUs (AMD EPYC, Intel Xeon)."]}